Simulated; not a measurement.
{"formula": "Ba2Pd4Zn3In", "space_group": "P-4m2", "property": "electric field gradients and quadrupole couplings", "method": {"name": "r²SCAN", "program": "our DFT code", "known_error": "In our tests on 74 crystals, 83 quadrupole couplings of various elements lay typically 10% from the measured ones, and within 25% four times in five, though small ones can be far off."}, "notes": ["The gradients are for atoms at rest. Vzz is the tensor's principal value of largest size. A coupling is the size of eQVzz/h, for the isotope's tabulated quadrupole moment Q (Stone, IAEA, INDC(NDS)-0833, 2021). A site's number counts its element's sites in the structure's order.", "Spin–orbit coupling is left out, which can move the gradients at and beside In. In our tests it moved some heavy elements' by next to nothing, and Bi's in Bi₂Se₃ by over half."], "caution": "Some of these results are doubtful; see the notes after them.", "structure": {"cell": {"a": 4.518, "c": 10.702}, "sites": [["Ba", "2g", 0, 0.5, 0.236], ["Pd", "1a", 0, 0, 0], ["Pd", "1b", 0.5, 0.5, 0], ["Pd", "2g", 0, 0.5, 0.6361], ["Zn", "1c", 0.5, 0.5, 0.5], ["Zn", "2g", 0, 0.5, 0.8827], ["In", "1d", 0, 0, 0.5]], "relaxed_in": "r²SCAN", "starting_structure": "a calculated one from the Alexandria database"}, "values": {"sites": {"Ba": {"Vzz_1e21_V_per_m2": 1.4, "asymmetry": 0.21, "isotope": "137Ba", "quadrupole_coupling_size_MHz": 8.0, "highest_NQR_line_MHz": 4.03}, "Pd1": {"Vzz_1e21_V_per_m2": 7.73, "asymmetry": 0.0, "isotope": "105Pd", "quadrupole_coupling_size_MHz": 123, "highest_NQR_line_MHz": 37.0}, "Pd2": {"Vzz_1e21_V_per_m2": 7.61, "asymmetry": 0.0, "isotope": "105Pd", "quadrupole_coupling_size_MHz": 121, "highest_NQR_line_MHz": 36.4}, "Pd3": {"Vzz_1e21_V_per_m2": -5.14, "asymmetry": 0.34, "isotope": "105Pd", "quadrupole_coupling_size_MHz": 82.0, "highest_NQR_line_MHz": 24.1}, "Zn1": {"Vzz_1e21_V_per_m2": 2.1, "asymmetry": 0.0, "isotope": "67Zn", "quadrupole_coupling_size_MHz": 6.18, "highest_NQR_line_MHz": 1.85}, "Zn2": {"Vzz_1e21_V_per_m2": -3.84, "asymmetry": 0.03, "isotope": "67Zn", "quadrupole_coupling_size_MHz": 11.3, "highest_NQR_line_MHz": 3.4}, "In": {"Vzz_1e21_V_per_m2": -1.46, "asymmetry": 0.0, "Vzz_axis": "along c", "isotope": "115In", "quadrupole_coupling_size_MHz": 27.2, "highest_NQR_line_MHz": 4.54}}}, "ground_state": {"method": "r²SCAN", "program": "our DFT code", "energy_above_hull_meV_per_atom": 71, "magnetic_order": "none"}, "notes_on_the_results": {"notes": ["At In, a coarser mesh of k-points changes the gradient by 8%.", "By Löwdin's projections, In's p orbital along the axis of Vzz holds 0.72 electrons, and the two across it 0.76 each on average. These counts move charge from anions to cations, so they compare only between sites with like neighbours, and to about 0.03 electron. In our tests an imbalance of under 0.2 electron followed the gradient poorly.", "The gradient at Pd1, Pd2 and Pd3 is what is left of large parts that cancel. In our repeats of gradients over 0.3 × 10²¹ V/m² that passed our other checks, our DFT code's and VASP's sizes differed by over a quarter at 3 of 36 sites of Pd and 12 of 55 of Pt.", "At Ba, Pd1, Pd2, Pd3, Zn1 and Zn2, a coarser mesh of k-points may change the gradient by up to a quarter, or by 0.04 × 10²¹ V/m² where it is small."]}, "run_times": {"this_property": ["Our DFT code, r²SCAN single point with electric field gradients (10 atoms, 1,800 k-points): 31 s on 16 vCPUs (AMD EPYC).", "Our DFT code, r²SCAN single point with electric field gradients (10 atoms, 800 k-points): 50 s on 4 vCPUs (AMD EPYC).", "Our DFT code, r²SCAN single point (10 atoms, 384 k-points): 46 s on 4 vCPUs (AMD EPYC).", "Together these used 15 vCPU-minutes."]}}